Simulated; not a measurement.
{"material": "amorphous Si₀.₅Y₀.₅O₁.₅N₀.₁₇ on 4H-SiC", "family": "amorphous insulators on GaN and silicon carbide", "design": {"channel": "4H-SiC", "host": "Si", "guest": "Y", "share": 0.5, "nitrogen": 0.1}, "what": "one periodic stack of amorphous Si₀.₅Y₀.₅O₁.₅N₀.₁₇ and 4H-SiC(0001), with two interfaces", "formula": "Y19C120H24N7O68Si139", "method": "Quenched from the melt with the learned potential PET-MAD, and partly relaxed in r²SCAN with the channel's inner planes held. The barriers use this stack's line-up, HSE06 edges for the channel, and dielectric-dependent PBE0 edges for the vibrating glass. The channel is two mirrored halves, whose backs are capped with hydrogen and face each other across a gap.", "check_against_measurements": {"summary": "Barriers for holes were compared with 18 photoemission values from three groups, mostly of simple oxides on GaN. A change of insulator within one group's values was 0.63 eV off, against 1.03 eV for predicting no change, but among the metal oxides alone it was hardly better than predicting no change. Barriers for electrons failed the same check (1.6 eV off, no better than no change), and oxynitrides, the interface's own dipole and the other properties are unchecked.", "properties": {"barrier for holes": {"bar": "missed, with an error in a change of 0.63 eV, where 0.5 was allowed and predicting no change gives 1.03", "least_change_taken_as_resolved": "0.65 eV"}}, "failed": {"barrier for electrons": "an error in a change of 1.63 eV, against a bar of 0.50 and 1.60 for predicting no change"}}, "known_limit": "Against 12 measured cases on GaN and SiC, ten of this method's conduction edges were within about 0.8 eV, as often high as low. MgO's was about 3 eV too low, and that of an oxide of Al and Ti 1.5 eV too high. So a change in the barrier for electrons between insulators was no better than predicting none.", "caveats": ["By our own rule, a cell is partly crystallised if its cations' strongest Bragg peak is over half a perfect crystal's. Glassy ones have 0.15 to 0.4 of it, and some lie between.", "The hybrid's gaps of these glasses can miss those of real films by about 2 eV either way. Silica's is 9.9 eV against a measured 8.9 (Afanas'ev and Stesmans, 2000), and MgO's barriers on GaN are 2.3 eV for holes and 0.1 for electrons, against a measured 1.2 and 2.8 (Supardan and colleagues, 2019)."], "against_photoemission": "This very pair wasn't compared. In the check's SiO₂ on 4H-SiC, the insulator's conduction edge over the channel's valence edge is 0.13 eV above one group's measured value, and the barrier for holes is 0.88 eV above one group's measured value. Nitrogen moves the valence edge, and this design may miss by another amount.", "quench_ps": 13.8, "partly_crystallised": false, "strongest_bragg_peak_of_the_cations": 0.195, "barriers_ev": {"electrons": 1.987, "holes": 1.377}, "r2scan_gap_at_one_k_point_ev": 2.631, "largest_force_left_ev_angstrom": 0.132, "structure_from_learned_potential": {"lattice_angstrom": [[9.228, 5.328, 0.0], [-9.228, 5.328, 0.0], [0.0, 0.0, 46.026]], "sites_fractional": [["Si", 0.0007, 0.5016, 0.5978], ["Si", 0.1697, 0.8357, 0.5954], ["Si", 0.006, 0.0068, 0.594], ["Si", 0.1663, 0.3351, 0.5937], ["Si", 0.3319, 0.6706, 0.5961], ["Si", 0.3357, 0.1695, 0.5939], ["Si", 0.4982, 0.4995, 0.5941], ["Si", 0.6669, 0.831, 0.5955], ["Si", 0.4981, 0.9988, 0.5962], ["Si", 0.6627, 0.3387, 0.5975], ["Si", 0.8364, 0.6745, 0.5962], ["Si", 0.8373, 0.1673, 0.5962], ["C", 0.1656, 0.6672, 0.582], ["C", 0.3347, 0.0018, 0.5814], ["C", 0.1705, 0.1712, 0.5803], ["C", 0.3328, 0.5044, 0.5824], ["C", 0.5011, 0.834, 0.5823], ["C", 0.501, 0.3352, 0.5804], ["C", 0.6672, 0.6663, 0.5816], ["C", 0.8336, 0.9996, 0.5818], ["C", 0.6677, 0.1699, 0.585], ["C", 0.8333, 0.5033, 0.5841], ["C", 0.0036, 0.8376, 0.5823], ["C", 0.9992, 0.3354, 0.5817], ["Si", 0.1663, 0.6664, 0.541], ["Si", 0.3335, 0.0, 0.5405], ["Si", 0.1673, 0.1674, 0.5399], ["Si", 0.333, 0.5011, 0.5407], ["Si", 0.5, 0.8333, 0.5409], ["Si", 0.5007, 0.3337, 0.5401], ["Si", 0.667, 0.6664, 0.5406], ["Si", 0.8331, 0.9999, 0.5407], ["Si", 0.6668, 0.1675, 0.5417], ["Si", 0.8331, 0.5005, 0.5417], ["Si", 0.0007, 0.8338, 0.5408], ["Si", 0.9995, 0.3339, 0.5408], ["C", 0.1667, 0.5, 0.5271], ["C", 0.3333, 0.8333, 0.5271], ["C", 0.1667, 1.0, 0.5271], ["C", 0.3333, 0.3333, 0.5271], ["C", 0.5, 0.6667, 0.5271], ["C", 0.5, 0.1667, 0.5271], ["C", 0.6667, 0.5, 0.5271], ["C", 0.8333, 0.8333, 0.5271], ["C", 0.6667, 1.0, 0.5271], ["C", 0.8333, 0.3333, 0.5271], ["C", 0.0, 0.6667, 0.5271], ["C", 0.0, 0.1667, 0.5271], ["Si", 0.1667, 0.5, 0.486], ["Si", 0.3333, 0.8333, 0.486], ["Si", 0.1667, 1.0, 0.486], ["Si", 0.3333, 0.3333, 0.486], ["Si", 0.5, 0.6667, 0.486], ["Si", 0.5, 0.1667, 0.486], ["Si", 0.6667, 0.5, 0.486], ["Si", 0.8333, 0.8333, 0.486], ["Si", 0.6667, 1.0, 0.486], ["Si", 0.8333, 0.3333, 0.486], ["Si", 0.0, 0.6667, 0.486], ["Si", 0.0, 0.1667, 0.486], ["C", 0.1667, 0.6667, 0.4723], ["C", 0.3333, 0.0, 0.4723], ["C", 0.1667, 0.1667, 0.4723], ["C", 0.3333, 0.5, 0.4723], ["C", 0.5, 0.8333, 0.4723], ["C", 0.5, 0.3333, 0.4723], ["C", 0.6667, 0.6667, 0.4723], ["C", 0.8333, 0.0, 0.4723], ["C", 0.6667, 0.1667, 0.4723], ["C", 0.8333, 0.5, 0.4723], ["C", 0.0, 0.8333, 0.4723], ["C", 0.0, 0.3333, 0.4723], ["Si", 0.1667, 0.6667, 0.4313], ["Si", 0.3333, 0.0, 0.4313], ["Si", 0.1667, 0.1667, 0.4313], ["Si", 0.3333, 0.5, 0.4313], ["Si", 0.5, 0.8333, 0.4313], ["Si", 0.5, 0.3333, 0.4313], ["Si", 0.6667, 0.6667, 0.4313], ["Si", 0.8333, 0.0, 0.4313], ["Si", 0.6667, 0.1667, 0.4313], ["Si", 0.8333, 0.5, 0.4313], ["Si", 0.0, 0.8333, 0.4313], ["Si", 0.0, 0.3333, 0.4313], ["C", 1.0, 0.5, 0.4177], ["C", 0.1667, 0.8333, 0.4177], ["C", 0.0, 0.0, 0.4177], ["C", 0.1667, 0.3333, 0.4177], ["C", 0.3333, 0.6667, 0.4177], ["C", 0.3333, 0.1667, 0.4177], ["C", 0.5, 0.5, 0.4177], ["C", 0.6667, 0.8333, 0.4177], ["C", 0.5, 1.0, 0.4177], ["C", 0.6667, 0.3333, 0.4177], ["C", 0.8333, 0.6667, 0.4177], ["C", 0.8333, 0.1667, 0.4177], ["Si", 1.0, 0.5, 0.3766], ["Si", 0.1667, 0.8333, 0.3766], ["Si", 0.0, 0.0, 0.3766], ["Si", 0.1667, 0.3333, 0.3766], ["Si", 0.3333, 0.6667, 0.3766], ["Si", 0.3333, 0.1667, 0.3766], ["Si", 0.5, 0.5, 0.3766], ["Si", 0.6667, 0.8333, 0.3766], ["Si", 0.5, 1.0, 0.3766], ["Si", 0.6667, 0.3333, 0.3766], ["Si", 0.8333, 0.6667, 0.3766], ["Si", 0.8333, 0.1667, 0.3766], ["C", 0.1667, 0.6667, 0.3629], ["C", 0.3333, 0.0, 0.3629], ["C", 0.1667, 0.1667, 0.3629], ["C", 0.3333, 0.5, 0.3629], ["C", 0.5, 0.8333, 0.3629], ["C", 0.5, 0.3333, 0.3629], ["C", 0.6667, 0.6667, 0.3629], ["C", 0.8333, 0.0, 0.3629], ["C", 0.6667, 0.1667, 0.3629], ["C", 0.8333, 0.5, 0.3629], ["C", 0.0, 0.8333, 0.3629], ["C", 0.0, 0.3333, 0.3629], ["H", 0.1667, 0.6667, 0.3396], ["H", 0.3333, 0.0, 0.3396], ["H", 0.1667, 0.1667, 0.3396], ["H", 0.3333, 0.5, 0.3396], ["H", 0.5, 0.8333, 0.3396], ["H", 0.5, 0.3333, 0.3396], ["H", 0.6667, 0.6667, 0.3396], ["H", 0.8333, 0.0, 0.3396], ["H", 0.6667, 0.1667, 0.3396], ["H", 0.8333, 0.5, 0.3396], ["H", 0.0, 0.8333, 0.3396], ["H", 0.0, 0.3333, 0.3396], ["Si", 0.0039, 0.5133, 0.0016], ["Si", 0.171, 0.8412, 0.0026], ["Si", 0.9971, 0.9987, 0.0005], ["Si", 0.1716, 0.3431, 0.9994], ["Si", 0.3365, 0.67, 0.0008], ["Si", 0.3296, 0.17, 0.9996], ["Si", 0.4995, 0.5029, 0.9984], ["Si", 0.6693, 0.839, 0.9977], ["Si", 0.502, 0.0074, 0.9996], ["Si", 0.6659, 0.3348, 0.0013], ["Si", 0.8343, 0.6716, 0.0019], ["Si", 0.8328, 0.1696, 0.9989], ["C", 0.1712, 0.673, 0.0145], ["C", 0.3356, 0.0069, 0.0139], ["C", 0.1635, 0.1712, 0.0129], ["C", 0.3355, 0.5033, 0.0143], ["C", 0.5026, 0.8382, 0.0126], ["C", 0.4991, 0.3363, 0.0132], ["C", 0.6667, 0.6707, 0.0123], ["C", 0.8329, 0.0036, 0.0131], ["C", 0.6694, 0.1706, 0.0142], ["C", 0.8336, 0.5039, 0.0143], ["C", 0.001, 0.8359, 0.0152], ["C", 0.0018, 0.3408, 0.0115], ["Si", 0.1676, 0.6675, 0.0554], ["Si", 0.3341, 0.0016, 0.0549], ["Si", 0.1662, 0.1678, 0.0544], ["Si", 0.3338, 0.5001, 0.0549], ["Si", 0.501, 0.8343, 0.0542], ["Si", 0.4995, 0.3338, 0.0545], ["Si", 0.6662, 0.6675, 0.0543], ["Si", 0.8326, 0.0004, 0.0544], ["Si", 0.6671, 0.1668, 0.0548], ["Si", 0.8333, 0.5005, 0.0553], ["Si", 0.9999, 0.8339, 0.0556], ["Si", 0.0003, 0.3344, 0.0543], ["C", 0.1667, 0.5, 0.0683], ["C", 0.3333, 0.8333, 0.0683], ["C", 0.1667, 1.0, 0.0683], ["C", 0.3333, 0.3333, 0.0683], ["C", 0.5, 0.6667, 0.0683], ["C", 0.5, 0.1667, 0.0683], ["C", 0.6667, 0.5, 0.0683], ["C", 0.8333, 0.8333, 0.0683], ["C", 0.6667, 1.0, 0.0683], ["C", 0.8333, 0.3333, 0.0683], ["C", 0.0, 0.6667, 0.0683], ["C", 0.0, 0.1667, 0.0683], ["Si", 0.1667, 0.5, 0.1094], ["Si", 0.3333, 0.8333, 0.1094], ["Si", 0.1667, 1.0, 0.1094], ["Si", 0.3333, 0.3333, 0.1094], ["Si", 0.5, 0.6667, 0.1094], ["Si", 0.5, 0.1667, 0.1094], ["Si", 0.6667, 0.5, 0.1094], ["Si", 0.8333, 0.8333, 0.1094], ["Si", 0.6667, 1.0, 0.1094], ["Si", 0.8333, 0.3333, 0.1094], ["Si", 0.0, 0.6667, 0.1094], ["Si", 0.0, 0.1667, 0.1094], ["C", 0.1667, 0.6667, 0.1231], ["C", 0.3333, 0.0, 0.1231], ["C", 0.1667, 0.1667, 0.1231], ["C", 0.3333, 0.5, 0.1231], ["C", 0.5, 0.8333, 0.1231], ["C", 0.5, 0.3333, 0.1231], ["C", 0.6667, 0.6667, 0.1231], ["C", 0.8333, 0.0, 0.1231], ["C", 0.6667, 0.1667, 0.1231], ["C", 0.8333, 0.5, 0.1231], ["C", 0.0, 0.8333, 0.1231], ["C", 0.0, 0.3333, 0.1231], ["Si", 0.1667, 0.6667, 0.1641], ["Si", 0.3333, 0.0, 0.1641], ["Si", 0.1667, 0.1667, 0.1641], ["Si", 0.3333, 0.5, 0.1641], ["Si", 0.5, 0.8333, 0.1641], ["Si", 0.5, 0.3333, 0.1641], ["Si", 0.6667, 0.6667, 0.1641], ["Si", 0.8333, 0.0, 0.1641], ["Si", 0.6667, 0.1667, 0.1641], ["Si", 0.8333, 0.5, 0.1641], ["Si", 0.0, 0.8333, 0.1641], ["Si", 0.0, 0.3333, 0.1641], ["C", 1.0, 0.5, 0.1777], ["C", 0.1667, 0.8333, 0.1777], ["C", 0.0, 0.0, 0.1777], ["C", 0.1667, 0.3333, 0.1777], ["C", 0.3333, 0.6667, 0.1777], ["C", 0.3333, 0.1667, 0.1777], ["C", 0.5, 0.5, 0.1777], ["C", 0.6667, 0.8333, 0.1777], ["C", 0.5, 1.0, 0.1777], ["C", 0.6667, 0.3333, 0.1777], ["C", 0.8333, 0.6667, 0.1777], ["C", 0.8333, 0.1667, 0.1777], ["Si", 1.0, 0.5, 0.2188], ["Si", 0.1667, 0.8333, 0.2188], ["Si", 0.0, 0.0, 0.2188], ["Si", 0.1667, 0.3333, 0.2188], ["Si", 0.3333, 0.6667, 0.2188], ["Si", 0.3333, 0.1667, 0.2188], ["Si", 0.5, 0.5, 0.2188], ["Si", 0.6667, 0.8333, 0.2188], ["Si", 0.5, 1.0, 0.2188], ["Si", 0.6667, 0.3333, 0.2188], ["Si", 0.8333, 0.6667, 0.2188], ["Si", 0.8333, 0.1667, 0.2188], ["C", 0.1667, 0.6667, 0.2325], ["C", 0.3333, 0.0, 0.2325], ["C", 0.1667, 0.1667, 0.2325], ["C", 0.3333, 0.5, 0.2325], ["C", 0.5, 0.8333, 0.2325], ["C", 0.5, 0.3333, 0.2325], ["C", 0.6667, 0.6667, 0.2325], ["C", 0.8333, 0.0, 0.2325], ["C", 0.6667, 0.1667, 0.2325], ["C", 0.8333, 0.5, 0.2325], ["C", 0.0, 0.8333, 0.2325], ["C", 0.0, 0.3333, 0.2325], ["H", 0.1667, 0.6667, 0.2558], ["H", 0.3333, 0.0, 0.2558], ["H", 0.1667, 0.1667, 0.2558], ["H", 0.3333, 0.5, 0.2558], ["H", 0.5, 0.8333, 0.2558], ["H", 0.5, 0.3333, 0.2558], ["H", 0.6667, 0.6667, 0.2558], ["H", 0.8333, 0.0, 0.2558], ["H", 0.6667, 0.1667, 0.2558], ["H", 0.8333, 0.5, 0.2558], ["H", 0.0, 0.8333, 0.2558], ["H", 0.0, 0.3333, 0.2558], ["Y", 0.4953, 0.3233, 0.9366], ["Y", 0.2289, 0.1469, 0.8109], ["O", 0.6359, 0.3505, 0.6335], ["O", 0.0128, 0.9808, 0.7287], ["Y", 0.4515, 0.7742, 0.8175], ["O", 0.4814, 0.4771, 0.6294], ["O", 0.2075, 0.5705, 0.8237], ["O", 0.3677, 0.5761, 0.7041], ["Si", 0.3452, 0.5226, 0.9474], ["Y", 0.8744, 0.5317, 0.6702], ["Y", 0.6308, 0.989, 0.9327], ["O", 0.7154, 0.4349, 0.9118], ["Y", 0.1965, 0.4801, 0.6702], ["Si", 0.7616, 0.0496, 0.7937], ["Si", 0.5378, 0.1629, 0.7767], ["O", 0.9899, 0.9799, 0.9655], ["N", 0.2298, 0.8154, 0.7438], ["O", 0.924, 0.0022, 0.9083], ["Y", 0.1523, 0.8914, 0.7043], ["O", 0.6962, 0.9616, 0.8248], ["O", 0.7369, 0.651, 0.8153], ["O", 0.6796, 0.8469, 0.9618], ["O", 0.3981, 0.838, 0.916], ["O", 0.2631, 0.997, 0.872], ["Si", 0.2299, 0.8996, 0.7751], ["O", 0.3594, 0.7201, 0.8676], ["O", 0.0273, 0.0226, 0.8376], ["O", 0.9771, 0.5991, 0.7974], ["O", 0.0751, 0.7013, 0.8482], ["O", 0.5103, 0.0216, 0.9649], ["O", 0.6692, 0.338, 0.9658], ["O", 0.6119, 0.8081, 0.9023], ["Si", 0.4324, 0.7205, 0.8994], ["O", 0.0019, 0.5009, 0.633], ["O", 0.0942, 0.1638, 0.7715], ["O", 0.6047, 0.3091, 0.796], ["O", 0.8645, 0.1623, 0.6315], ["N", 0.4844, 0.5019, 0.9609], ["O", 0.0049, 0.5501, 0.9646], ["Si", 0.7134, 0.293, 0.7238], ["O", 0.0323, 0.4789, 0.6936], ["Y", 0.9607, 0.804, 0.8274], ["Si", 0.6562, 0.6339, 0.8462], ["Si", 0.0752, 0.2986, 0.7859], ["O", 0.4303, 0.3341, 0.678], ["O", 0.8583, 0.9178, 0.6718], ["O", 0.6703, 0.6378, 0.752], ["Y", 0.4184, 0.793, 0.7201], ["O", 0.4748, 0.9729, 0.6314], ["O", 0.3243, 0.6847, 0.6325], ["O", 0.6493, 0.8413, 0.7231], ["Y", 0.8505, 0.362, 0.9372], ["O", 0.1018, 0.4221, 0.7637], ["N", 0.3197, 0.8385, 0.6826], ["Si", 0.0131, 0.7044, 0.9524], ["O", 0.2908, 0.2082, 0.9083], ["O", 0.6301, 0.4877, 0.8622], ["O", 0.7904, 0.1887, 0.9017], ["Si", 0.9957, 0.9884, 0.7635], ["Y", 0.7518, 0.5154, 0.7806], ["Si", 0.4756, 0.3344, 0.6453], ["Y", 0.1064, 0.1489, 0.9361], ["O", 0.5155, 0.2289, 0.8847], ["O", 0.1951, 0.3353, 0.8114], ["N", 0.814, 0.9453, 0.7712], ["O", 0.003, 0.4612, 0.9009], ["O", 0.977, 0.6904, 0.7036], ["O", 0.8464, 0.703, 0.632], ["Y", 0.8614, 0.0473, 0.7075], ["O", 0.8226, 0.4185, 0.7472], ["O", 0.0065, 0.7368, 0.9189], ["O", 0.1584, 0.8313, 0.9669], ["O", 0.3149, 0.1711, 0.9644], ["N", 0.0711, 0.9079, 0.7836], ["O", 0.1515, 0.3202, 0.6296], ["Y", 0.5465, 0.5177, 0.7071], ["O", 0.8327, 0.1745, 0.963], ["O", 0.7663, 0.1825, 0.7145], ["O", 0.0254, 0.0364, 0.6291], ["O", 0.0028, 0.2755, 0.8626], ["Si", 0.0115, 0.1675, 0.6445], ["O", 0.7908, 0.3587, 0.8613], ["Y", 0.8637, 0.0241, 0.8626], ["O", 0.3228, 0.264, 0.8529], ["Si", 0.33, 0.8383, 0.6472], ["O", 0.8565, 0.6808, 0.9653], ["N", 0.3475, 0.5442, 0.9112], ["O", 0.3302, 0.6489, 0.9654], ["Si", 0.6634, 0.7883, 0.756], ["O", 0.6282, 0.0715, 0.7817], ["Si", 0.9047, 0.3263, 0.8799], ["Y", 0.1997, 0.7859, 0.8887], ["O", 0.9069, 0.2066, 0.7988], ["O", 0.1883, 0.3654, 0.962], ["Si", 0.3403, 0.1677, 0.8778], ["O", 0.6942, 0.3908, 0.699], ["O", 0.4989, 0.6165, 0.8406], ["O", 0.25, 0.8029, 0.8031], ["O", 0.6875, 0.6365, 0.6746], ["Si", 0.1177, 0.6502, 0.8177], ["Y", 0.0491, 0.5595, 0.737], ["Si", 0.7653, 0.7741, 0.6534], ["O", 0.3516, 0.1854, 0.6294], ["Si", 0.6694, 0.3798, 0.8784], ["O", 0.5179, 0.7593, 0.7735], ["Y", 0.7956, 0.7892, 0.9235], ["Y", 0.2568, 0.444, 0.8549], ["N", 0.361, 0.0682, 0.7843], ["O", 0.785, 0.7709, 0.8647], ["O", 0.0436, 0.2144, 0.6777], ["O", 0.6675, 0.8102, 0.6308], ["O", 0.5585, 0.2057, 0.7418], ["O", 0.1888, 0.8384, 0.631]]}, "structure_after_r2scan": {"lattice_angstrom": [[9.228, 5.328, 0.0], [-9.228, 5.328, 0.0], [0.0, 0.0, 46.026]], "sites_fractional": [["Si", 0.0009, 0.4992, 0.5971], ["Si", 0.1678, 0.8336, 0.5946], ["Si", 0.0026, 0.0035, 0.5942], ["Si", 0.1642, 0.3313, 0.595], ["Si", 0.3326, 0.6693, 0.5942], ["Si", 0.3349, 0.1663, 0.594], ["Si", 0.4958, 0.495, 0.5941], ["Si", 0.6703, 0.8271, 0.5967], ["Si", 0.4974, 0.9963, 0.5964], ["Si", 0.6615, 0.3354, 0.5966], ["Si", 0.8352, 0.6658, 0.5949], ["Si", 0.8356, 0.1652, 0.596], ["C", 0.165, 0.6657, 0.5812], ["C", 0.3343, 0.9996, 0.5812], ["C", 0.1692, 0.1684, 0.5809], ["C", 0.3307, 0.5004, 0.5823], ["C", 0.5045, 0.8331, 0.5825], ["C", 0.4995, 0.3323, 0.5801], ["C", 0.6658, 0.662, 0.5817], ["C", 0.8316, 0.9972, 0.5818], ["C", 0.6662, 0.167, 0.5848], ["C", 0.833, 0.4978, 0.5829], ["C", 0.0012, 0.8347, 0.5821], ["C", 0.9992, 0.3326, 0.5817], ["Si", 0.1658, 0.666, 0.5407], ["Si", 0.3336, 0.9999, 0.5406], ["Si", 0.1672, 0.1672, 0.5404], ["Si", 0.3322, 0.4999, 0.5407], ["Si", 0.5014, 0.8335, 0.5411], ["Si", 0.5004, 0.3332, 0.5401], ["Si", 0.6664, 0.6658, 0.5408], ["Si", 0.8325, 0.9991, 0.5409], ["Si", 0.6665, 0.1668, 0.5417], ["Si", 0.833, 0.4991, 0.5413], ["Si", 0.0004, 0.8337, 0.5408], ["Si", 0.9998, 0.3334, 0.5409], ["C", 0.1667, 0.5, 0.5271], ["C", 0.3333, 0.8333, 0.5271], ["C", 0.1667, 1.0, 0.5271], ["C", 0.3333, 0.3333, 0.5271], ["C", 0.5, 0.6667, 0.5271], ["C", 0.5, 0.1667, 0.5271], ["C", 0.6667, 0.5, 0.5271], ["C", 0.8333, 0.8333, 0.5271], ["C", 0.6667, 1.0, 0.5271], ["C", 0.8333, 0.3333, 0.5271], ["C", 0.0, 0.6667, 0.5271], ["C", 0.0, 0.1667, 0.5271], ["Si", 0.1667, 0.5, 0.486], ["Si", 0.3333, 0.8333, 0.486], ["Si", 0.1667, 1.0, 0.486], ["Si", 0.3333, 0.3333, 0.486], ["Si", 0.5, 0.6667, 0.486], ["Si", 0.5, 0.1667, 0.486], ["Si", 0.6667, 0.5, 0.486], ["Si", 0.8333, 0.8333, 0.486], ["Si", 0.6667, 1.0, 0.486], ["Si", 0.8333, 0.3333, 0.486], ["Si", 0.0, 0.6667, 0.486], ["Si", 0.0, 0.1667, 0.486], ["C", 0.1667, 0.6667, 0.4723], ["C", 0.3333, 0.0, 0.4723], ["C", 0.1667, 0.1667, 0.4723], ["C", 0.3333, 0.5, 0.4723], ["C", 0.5, 0.8333, 0.4723], ["C", 0.5, 0.3333, 0.4723], ["C", 0.6667, 0.6667, 0.4723], ["C", 0.8333, 0.0, 0.4723], ["C", 0.6667, 0.1667, 0.4723], ["C", 0.8333, 0.5, 0.4723], ["C", 0.0, 0.8333, 0.4723], ["C", 0.0, 0.3333, 0.4723], ["Si", 0.1667, 0.6667, 0.4313], ["Si", 0.3333, 0.0, 0.4313], ["Si", 0.1667, 0.1667, 0.4313], ["Si", 0.3333, 0.5, 0.4313], ["Si", 0.5, 0.8333, 0.4313], ["Si", 0.5, 0.3333, 0.4313], ["Si", 0.6667, 0.6667, 0.4313], ["Si", 0.8333, 0.0, 0.4313], ["Si", 0.6667, 0.1667, 0.4313], ["Si", 0.8333, 0.5, 0.4313], ["Si", 0.0, 0.8333, 0.4313], ["Si", 0.0, 0.3333, 0.4313], ["C", 1.0, 0.5, 0.4177], ["C", 0.1667, 0.8333, 0.4177], ["C", 0.0, 0.0, 0.4177], ["C", 0.1667, 0.3333, 0.4177], ["C", 0.3333, 0.6667, 0.4177], ["C", 0.3333, 0.1667, 0.4177], ["C", 0.5, 0.5, 0.4177], ["C", 0.6667, 0.8333, 0.4177], ["C", 0.5, 1.0, 0.4177], ["C", 0.6667, 0.3333, 0.4177], ["C", 0.8333, 0.6667, 0.4177], ["C", 0.8333, 0.1667, 0.4177], ["Si", 1.0, 0.5, 0.3766], ["Si", 0.1667, 0.8333, 0.3766], ["Si", 0.0, 0.0, 0.3766], ["Si", 0.1667, 0.3333, 0.3766], ["Si", 0.3333, 0.6667, 0.3766], ["Si", 0.3333, 0.1667, 0.3766], ["Si", 0.5, 0.5, 0.3766], ["Si", 0.6667, 0.8333, 0.3766], ["Si", 0.5, 1.0, 0.3766], ["Si", 0.6667, 0.3333, 0.3766], ["Si", 0.8333, 0.6667, 0.3766], ["Si", 0.8333, 0.1667, 0.3766], ["C", 0.1667, 0.6667, 0.3629], ["C", 0.3333, 0.0, 0.3629], ["C", 0.1667, 0.1667, 0.3629], ["C", 0.3333, 0.5, 0.3629], ["C", 0.5, 0.8333, 0.3629], ["C", 0.5, 0.3333, 0.3629], ["C", 0.6667, 0.6667, 0.3629], ["C", 0.8333, 0.0, 0.3629], ["C", 0.6667, 0.1667, 0.3629], ["C", 0.8333, 0.5, 0.3629], ["C", 0.0, 0.8333, 0.3629], ["C", 0.0, 0.3333, 0.3629], ["H", 0.1667, 0.6667, 0.3396], ["H", 0.3333, 0.0, 0.3396], ["H", 0.1667, 0.1667, 0.3396], ["H", 0.3333, 0.5, 0.3396], ["H", 0.5, 0.8333, 0.3396], ["H", 0.5, 0.3333, 0.3396], ["H", 0.6667, 0.6667, 0.3396], ["H", 0.8333, 0.0, 0.3396], ["H", 0.6667, 0.1667, 0.3396], ["H", 0.8333, 0.5, 0.3396], ["H", 0.0, 0.8333, 0.3396], ["H", 0.0, 0.3333, 0.3396], ["Si", 0.0018, 0.505, 0.0019], ["Si", 0.1682, 0.8355, 0.0019], ["Si", 0.995, 0.9954, 0.0002], ["Si", 0.1696, 0.3366, 0.9992], ["Si", 0.3337, 0.6641, 0.0004], ["Si", 0.328, 0.1654, 0.9995], ["Si", 0.4995, 0.4998, 0.9987], ["Si", 0.6666, 0.8367, 0.9984], ["Si", 0.4995, 0.0038, 0.9991], ["Si", 0.6664, 0.3327, 0.0008], ["Si", 0.8349, 0.6675, 0.0022], ["Si", 0.8309, 0.1661, 0.9988], ["C", 0.1693, 0.6684, 0.0143], ["C", 0.3328, 0.0019, 0.0136], ["C", 0.1621, 0.1664, 0.0129], ["C", 0.3339, 0.4991, 0.0143], ["C", 0.4993, 0.8342, 0.0125], ["C", 0.4985, 0.3326, 0.0131], ["C", 0.6673, 0.6685, 0.0124], ["C", 0.8317, 0.0007, 0.0133], ["C", 0.667, 0.1672, 0.0139], ["C", 0.8333, 0.5003, 0.0146], ["C", 0.0005, 0.8335, 0.015], ["C", 0.0009, 0.3355, 0.012], ["Si", 0.1675, 0.6669, 0.0551], ["Si", 0.3335, 0.0006, 0.0546], ["Si", 0.1657, 0.1669, 0.0543], ["Si", 0.3334, 0.4993, 0.0548], ["Si", 0.5002, 0.8337, 0.0541], ["Si", 0.4993, 0.3329, 0.0543], ["Si", 0.6664, 0.6671, 0.0542], ["Si", 0.8325, 0.0, 0.0543], ["Si", 0.6666, 0.1663, 0.0545], ["Si", 0.833, 0.4997, 0.0553], ["Si", 0.0, 0.8337, 0.0553], ["Si", 0.0002, 0.3334, 0.0542], ["C", 0.1667, 0.5, 0.0683], ["C", 0.3333, 0.8333, 0.0683], ["C", 0.1667, 1.0, 0.0683], ["C", 0.3333, 0.3333, 0.0683], ["C", 0.5, 0.6667, 0.0683], ["C", 0.5, 0.1667, 0.0683], ["C", 0.6667, 0.5, 0.0683], ["C", 0.8333, 0.8333, 0.0683], ["C", 0.6667, 1.0, 0.0683], ["C", 0.8333, 0.3333, 0.0683], ["C", 0.0, 0.6667, 0.0683], ["C", 0.0, 0.1667, 0.0683], ["Si", 0.1667, 0.5, 0.1094], ["Si", 0.3333, 0.8333, 0.1094], ["Si", 0.1667, 1.0, 0.1094], ["Si", 0.3333, 0.3333, 0.1094], ["Si", 0.5, 0.6667, 0.1094], ["Si", 0.5, 0.1667, 0.1094], ["Si", 0.6667, 0.5, 0.1094], ["Si", 0.8333, 0.8333, 0.1094], ["Si", 0.6667, 1.0, 0.1094], ["Si", 0.8333, 0.3333, 0.1094], ["Si", 0.0, 0.6667, 0.1094], ["Si", 0.0, 0.1667, 0.1094], ["C", 0.1667, 0.6667, 0.1231], ["C", 0.3333, 0.0, 0.1231], ["C", 0.1667, 0.1667, 0.1231], ["C", 0.3333, 0.5, 0.1231], ["C", 0.5, 0.8333, 0.1231], ["C", 0.5, 0.3333, 0.1231], ["C", 0.6667, 0.6667, 0.1231], ["C", 0.8333, 0.0, 0.1231], ["C", 0.6667, 0.1667, 0.1231], ["C", 0.8333, 0.5, 0.1231], ["C", 0.0, 0.8333, 0.1231], ["C", 0.0, 0.3333, 0.1231], ["Si", 0.1667, 0.6667, 0.1641], ["Si", 0.3333, 0.0, 0.1641], ["Si", 0.1667, 0.1667, 0.1641], ["Si", 0.3333, 0.5, 0.1641], ["Si", 0.5, 0.8333, 0.1641], ["Si", 0.5, 0.3333, 0.1641], ["Si", 0.6667, 0.6667, 0.1641], ["Si", 0.8333, 0.0, 0.1641], ["Si", 0.6667, 0.1667, 0.1641], ["Si", 0.8333, 0.5, 0.1641], ["Si", 0.0, 0.8333, 0.1641], ["Si", 0.0, 0.3333, 0.1641], ["C", 1.0, 0.5, 0.1777], ["C", 0.1667, 0.8333, 0.1777], ["C", 0.0, 0.0, 0.1777], ["C", 0.1667, 0.3333, 0.1777], ["C", 0.3333, 0.6667, 0.1777], ["C", 0.3333, 0.1667, 0.1777], ["C", 0.5, 0.5, 0.1777], ["C", 0.6667, 0.8333, 0.1777], ["C", 0.5, 1.0, 0.1777], ["C", 0.6667, 0.3333, 0.1777], ["C", 0.8333, 0.6667, 0.1777], ["C", 0.8333, 0.1667, 0.1777], ["Si", 1.0, 0.5, 0.2188], ["Si", 0.1667, 0.8333, 0.2188], ["Si", 0.0, 0.0, 0.2188], ["Si", 0.1667, 0.3333, 0.2188], ["Si", 0.3333, 0.6667, 0.2188], ["Si", 0.3333, 0.1667, 0.2188], ["Si", 0.5, 0.5, 0.2188], ["Si", 0.6667, 0.8333, 0.2188], ["Si", 0.5, 1.0, 0.2188], ["Si", 0.6667, 0.3333, 0.2188], ["Si", 0.8333, 0.6667, 0.2188], ["Si", 0.8333, 0.1667, 0.2188], ["C", 0.1667, 0.6667, 0.2325], ["C", 0.3333, 0.0, 0.2325], ["C", 0.1667, 0.1667, 0.2325], ["C", 0.3333, 0.5, 0.2325], ["C", 0.5, 0.8333, 0.2325], ["C", 0.5, 0.3333, 0.2325], ["C", 0.6667, 0.6667, 0.2325], ["C", 0.8333, 0.0, 0.2325], ["C", 0.6667, 0.1667, 0.2325], ["C", 0.8333, 0.5, 0.2325], ["C", 0.0, 0.8333, 0.2325], ["C", 0.0, 0.3333, 0.2325], ["H", 0.1667, 0.6667, 0.2558], ["H", 0.3333, 0.0, 0.2558], ["H", 0.1667, 0.1667, 0.2558], ["H", 0.3333, 0.5, 0.2558], ["H", 0.5, 0.8333, 0.2558], ["H", 0.5, 0.3333, 0.2558], ["H", 0.6667, 0.6667, 0.2558], ["H", 0.8333, 0.0, 0.2558], ["H", 0.6667, 0.1667, 0.2558], ["H", 0.8333, 0.5, 0.2558], ["H", 0.0, 0.8333, 0.2558], ["H", 0.0, 0.3333, 0.2558], ["Y", 0.4946, 0.3176, 0.9371], ["Y", 0.2065, 0.0742, 0.8098], ["O", 0.6357, 0.3465, 0.6326], ["O", 0.9887, 0.9109, 0.7289], ["Y", 0.4301, 0.712, 0.8167], ["O", 0.4734, 0.467, 0.6291], ["O", 0.179, 0.5016, 0.8251], ["O", 0.3521, 0.5731, 0.703], ["Si", 0.3427, 0.5098, 0.948], ["Y", 0.8427, 0.4585, 0.6703], ["Y", 0.6038, 0.9666, 0.9306], ["O", 0.6799, 0.3565, 0.9081], ["Y", 0.2048, 0.5161, 0.6666], ["Si", 0.7395, 0.9817, 0.7928], ["Si", 0.5144, 0.0899, 0.7752], ["O", 0.9831, 0.9752, 0.9649], ["N", 0.2086, 0.7585, 0.7403], ["O", 0.9354, 0.9678, 0.9066], ["Y", 0.098, 0.8137, 0.7025], ["O", 0.6741, 0.9003, 0.8241], ["O", 0.7074, 0.5624, 0.8115], ["O", 0.6716, 0.8444, 0.9625], ["O", 0.3865, 0.8007, 0.9137], ["O", 0.2299, 0.9312, 0.8749], ["Si", 0.2075, 0.8298, 0.773], ["O", 0.3663, 0.6871, 0.8655], ["O", 0.001, 0.9526, 0.8351], ["O", 0.955, 0.5218, 0.7935], ["O", 0.0539, 0.644, 0.8443], ["O", 0.502, 0.0153, 0.9643], ["O", 0.674, 0.3414, 0.9654], ["O", 0.614, 0.7865, 0.9024], ["Si", 0.433, 0.69, 0.8978], ["O", 0.0045, 0.499, 0.6323], ["O", 0.073, 0.0931, 0.7705], ["O", 0.5877, 0.2391, 0.7932], ["O", 0.8597, 0.1636, 0.6314], ["N", 0.4871, 0.4986, 0.9616], ["O", 0.0016, 0.5311, 0.9651], ["Si", 0.6783, 0.1956, 0.7204], ["O", 0.0187, 0.4299, 0.6907], ["Y", 0.926, 0.7312, 0.8244], ["Si", 0.6261, 0.557, 0.8416], ["Si", 0.0536, 0.2281, 0.7843], ["O", 0.4361, 0.3258, 0.6786], ["O", 0.883, 0.8553, 0.674], ["O", 0.6454, 0.5692, 0.751], ["Y", 0.4247, 0.7997, 0.7187], ["O", 0.4719, 0.9709, 0.6317], ["O", 0.3283, 0.6871, 0.63], ["O", 0.6303, 0.7663, 0.7222], ["Y", 0.846, 0.3442, 0.9353], ["O", 0.0836, 0.3502, 0.7615], ["N", 0.2912, 0.7919, 0.6801], ["Si", 0.0111, 0.6827, 0.9523], ["O", 0.3061, 0.1734, 0.9073], ["O", 0.602, 0.4163, 0.8599], ["O", 0.783, 0.1527, 0.9033], ["Si", 0.9729, 0.9178, 0.7635], ["Y", 0.7315, 0.4376, 0.7752], ["Si", 0.476, 0.3293, 0.6456], ["Y", 0.1144, 0.1292, 0.9331], ["O", 0.499, 0.1454, 0.8755], ["O", 0.1738, 0.266, 0.8097], ["N", 0.7928, 0.8743, 0.7716], ["O", 0.9966, 0.4209, 0.8975], ["O", 0.9305, 0.6065, 0.7067], ["O", 0.8425, 0.673, 0.6304], ["Y", 0.8484, 0.9808, 0.7061], ["O", 0.798, 0.3237, 0.7423], ["O", 0.9957, 0.6847, 0.9184], ["O", 0.1516, 0.8186, 0.9661], ["O", 0.3122, 0.1642, 0.9643], ["N", 0.0496, 0.8366, 0.7824], ["O", 0.1459, 0.3166, 0.6316], ["Y", 0.52, 0.5148, 0.7067], ["O", 0.8295, 0.1697, 0.9634], ["O", 0.6912, 0.052, 0.7138], ["O", 0.0123, 0.0307, 0.6292], ["O", 0.9869, 0.2129, 0.8632], ["Si", 0.0026, 0.1625, 0.6453], ["O", 0.7797, 0.3003, 0.8589], ["Y", 0.8428, 0.9554, 0.8612], ["O", 0.2955, 0.19, 0.8517], ["Si", 0.3247, 0.833, 0.6457], ["O", 0.8589, 0.6713, 0.9656], ["N", 0.347, 0.5177, 0.9117], ["O", 0.3255, 0.6375, 0.9651], ["Si", 0.6428, 0.7211, 0.7561], ["O", 0.6073, 0.0005, 0.7791], ["Si", 0.8938, 0.2745, 0.8789], ["Y", 0.1749, 0.7159, 0.886], ["O", 0.8857, 0.1389, 0.7969], ["O", 0.1878, 0.3521, 0.9619], ["Si", 0.3271, 0.1036, 0.8769], ["O", 0.6747, 0.2769, 0.6916], ["O", 0.4685, 0.5396, 0.8364], ["O", 0.2268, 0.7228, 0.7987], ["O", 0.6665, 0.5953, 0.6718], ["Si", 0.0923, 0.5797, 0.815], ["Y", 0.0337, 0.4918, 0.7352], ["Si", 0.7663, 0.7366, 0.6529], ["O", 0.3524, 0.1811, 0.6293], ["Si", 0.6441, 0.3051, 0.8741], ["O", 0.5004, 0.6962, 0.7734], ["Y", 0.7911, 0.7858, 0.9304], ["Y", 0.237, 0.3711, 0.8517], ["N", 0.34, 0.9941, 0.7845], ["O", 0.7496, 0.7046, 0.858], ["O", 0.0051, 0.1601, 0.6792], ["O", 0.6853, 0.8055, 0.6322], ["O", 0.5255, 0.1243, 0.7398], ["O", 0.1861, 0.8364, 0.63]]}, "definitions": "The barrier for holes is the channel's valence edge less the insulator's, and that for electrons is the insulator's conduction edge less the channel's. By our own rule, the glass's valence edge passes over one filled level for every 20 anions, which in oxides usually puts it 0.2 to 0.7 eV under the highest, and with nitrogen can put it further. Its conduction edge passes over up to as many empty levels that are spread over fewer than ten atoms.", "run_times": ["r²SCAN and HSE06 on the channel's crystal (8 atoms): 8 s on 16 vCPUs (Intel Xeon).", "melt, quench and vibrations of the glass with PET-MAD, 6 runs (112 atoms): 2,660 to 3,033 s each on 4 vCPUs (AMD EPYC).", "r²SCAN relaxation of the glass in the DFT code, 6 runs (112 atoms): 192 to 630 s each on 16 vCPUs (AMD EPYC, Intel Xeon).", "levels of the glass in the DFT code, once with HSE06 and twice with dielectric-dependent PBE0, 6 runs (112 atoms): 183 to 418 s each on 16 vCPUs (AMD EPYC, Intel Xeon).", "melt and quench of the insulator on the channel with PET-MAD, 10 runs (281 atoms): 940 to 2,729 s each on 16 vCPUs (AMD EPYC, Intel Xeon).", "r²SCAN relaxation of the stack in the DFT code, 10 runs (377 atoms): 200 to 471 s each on 16 vCPUs (AMD EPYC, Intel Xeon)."]}